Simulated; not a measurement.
{"formula": "Nb3Fe8Cu", "space_group": "R3m", "property": "magnetic ground state among collinear orders", "method": {"name": "r²SCAN", "program": "dft", "known_error": "On metals of V to Ni other than oxides and halides in our tests, it told rightly whether a magnet has a net moment or is an antiferromagnet in 82 of 96, made strong magnets' net moments 14% too large on average, and gave moments to 13 of 22 that have no magnetic order. Its competing phases and elements may have used any of our builds. Put on one zero, their energies agreed within 0.13 meV per atom in nine of ten, but about one magnetic run in fifty ended in another state."}, "notes": ["The moments are spins alone, and a site's is that within a sphere whose radius is about 0.4 of its atom's shortest bond.", "A label such as Nb1 counts that element's sites, in the structure's order.", "The polarisation is averaged over about 0.1 eV.", "Moments that are too large can reverse the polarisation's sign, as they do in iron.", "r²SCAN puts the magnetic metals Cr, Fe and Co too low in energy beside many of their compounds, so one that has been made can seem unstable, most of all where that element is among its competing phases.", "In our tests r²SCAN made most magnetic metals' net moments too large, a few by over half. A weak moment can be several times too large, and even a large one may not be real."], "caution": "Some of these results are doubtful; see the notes after them.", "values": {"magnetic_order": "ferrimagnetic", "kind_of_order_is_decided_in_this_method": true, "net_moment_μB_per_formula_unit": 15.52, "magnetisation_T": 1.14, "site_moments_μB": {"Nb1": -0.9, "Nb2": -0.44, "Nb3": -0.58, "Fe1": 2.31, "Fe2": 2.52, "Fe3": 2.37, "Fe4": 2.38, "Cu": -0.03}, "spin_polarisation_at_fermi_level_percent": 18, "list_of_orders": [{"order": "the ground state's order (spins opposed in none of the Fe1–Fe3 pairs at 2.40 Å, none of the Fe1–Fe4 pairs at 2.40 Å, none of the Fe2–Fe3 pairs at 2.42 Å, none of the Fe2–Fe4 pairs at 2.43 Å and all of the Fe4–Nb1 pairs at 2.77 Å)", "energy_meV_per_magnetic_atom": 0}, {"order": "spins opposed in none of the Fe1–Fe3 pairs at 2.40 Å, all of the Fe1–Fe4 pairs at 2.40 Å, none of the Fe2–Fe3 pairs at 2.42 Å, none of the Fe2–Fe4 pairs at 2.43 Å and none of the Fe4–Nb1 pairs at 2.77 Å (0.3 μB on Nb)", "energy_meV_per_magnetic_atom": 29}, {"order": "spins opposed in none of the Fe1–Fe3 pairs at 2.40 Å, none of the Fe1–Fe4 pairs at 2.40 Å, all of the Fe2–Fe3 pairs at 2.42 Å, none of the Fe2–Fe4 pairs at 2.43 Å and all of the Fe4–Nb1 pairs at 2.77 Å", "energy_meV_per_magnetic_atom": 30}, {"order": "spins opposed in all of the Fe1–Fe3 pairs at 2.40 Å, none of the Fe1–Fe4 pairs at 2.40 Å, none of the Fe2–Fe3 pairs at 2.42 Å, none of the Fe2–Fe4 pairs at 2.43 Å and all of the Fe4–Nb1 pairs at 2.77 Å (0.2 μB on Nb)", "energy_meV_per_magnetic_atom": 67}]}, "structure": {"cell": {"a": 4.811, "c": 23.656}, "sites": [["Nb", "3a", 0, 0, 0], ["Nb", "3a", 0, 0, 0.1271], ["Nb", "3a", 0, 0, 0.5073], ["Fe", "3a", 0, 0, 0.3149], ["Fe", "3a", 0, 0, 0.8146], ["Fe", "9b", 0.1663, 0.8337, 0.3976], ["Fe", "9b", 0.1673, 0.8327, 0.8988], ["Cu", "3a", 0, 0, 0.6281]], "relaxed_in": "r²SCAN", "starting_structure": "a calculated one from the Alexandria database"}, "ground_state": {"method": "r²SCAN", "program": "dft", "energy_above_hull_meV_per_atom": 54}, "notes_on_the_results": {"notes": ["By their coarse meshes of k-points, the list's energies can be several meV off.", "This is the lowest state found from 74 collinear starts. The list's distances and energies, per Fe, are from rougher runs with fewer k-points, on the structure relaxed from parallel spins. Some spins of a parallel start turned over by themselves, so there is no relaxed parallel state to compare with. The list leaves out further states, from +38 up."]}}